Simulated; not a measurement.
{"formula": "Cu3Au4In", "space_group": "I4/mmm", "property": "relaxed structure and formation energy", "method": {"name": "r²SCAN", "program": "dft", "known_error": "On alloys and other crystals with few anions or none in our tests, it missed measured formation enthalpies by 0.05 eV per atom and volumes by 1.5% on average. Its competing phases and elements may have used any of our builds. Put on one zero, their energies agreed within 0.13 meV per atom in nine of ten, but about one magnetic run in fifty ended in another state."}, "notes": ["A learned potential took the relaxation's first steps, and DFT finished it. No distortion of lower symmetry was looked for, except any that an order of spins or orbitals brings, so the crystal may be unstable against one.", "The values with spin–orbit coupling rest on a further run, with no atom moved. All the others leave it out.", "The hull is built from a list of measured and predicted phases of these elements, in the same method. Most of those were relaxed by a learned potential and then loosely by DFT, which in a few left the potential's cell as it was.", "In our tests the cohesive energies of 22 transition metals missed by 0.4 eV per atom on average, and a compound carries its elements' errors in proportion.", "The states at the Fermi level are averaged over about 0.1 eV.", "A label such as Cu1 counts that element's sites, in the structure's order.", "The formation energy is relative to fcc Cu, fcc Au and tetragonal In."], "values": {"formation_energy_eV_per_atom": -0.078, "energy_above_hull_meV_per_atom": 33, "cohesive_energy_eV_per_atom": 3.55, "band_gap_eV": 0.0, "states_at_fermi_level_per_eV_per_atom": 0.3, "unenhanced_sommerfeld_coefficient_mJ_per_K2_per_mol_of_atoms": 0.7, "density_g_per_cm3": 14.43, "volume_Å3_per_atom": 15.72, "magnetic_order": "none", "formation_energy_with_spin_orbit_eV_per_atom": -0.086, "band_gap_with_spin_orbit_eV": 0.0, "states_at_fermi_level_with_spin_orbit_per_eV_per_atom": 0.3, "dimensions_of_bonding": 3, "is_polar": false, "nearest_neighbours_Å": {"Cu–Au": 2.66, "Au–In": 2.83}, "neighbours": {"Cu1": "8 Au at 2.83 Å and 4 In at 2.98 Å [cuboctahedron]", "Cu2": "8 Au (4 at 2.66 and 4 at 2.68 Å) and 4 Cu at 2.98 Å [distorted cuboctahedron]", "Au": "6 Cu (2 at 2.66, 2 at 2.68 and 2 at 2.83 Å), 2 In at 2.83 Å and 4 Au at 2.98 Å", "In": "8 Au at 2.83 Å and 4 Cu at 2.98 Å [cuboctahedron]"}, "lowest_mixture_of_other_formulas": [{"formula": "CuAu", "space_group": "P4/mmm", "share_of_atoms": 0.75, "formation_energy_eV_per_atom": -0.055, "structure_is_from": "the Materials Project"}, {"formula": "AuIn", "space_group": "Cmcm", "share_of_atoms": 0.25, "formation_energy_eV_per_atom": -0.28, "structure_is_from": "our own calculations"}], "energy_above_that_mixture_meV_per_atom": 33}, "structure": {"cell": {"a": 4.217, "c": 14.144}, "sites": [["Cu", "2a", 0, 0, 0], ["Cu", "4e", 0, 0, 0.2489], ["Au", "8g", 0, 0.5, 0.1338], ["In", "2b", 0, 0, 0.5]], "relaxed_in": "r²SCAN", "before_relaxation": {"source": "a calculated one from the Alexandria database", "space_group": "I4/mmm", "cell": {"a": 4.132, "c": 15.32}, "sites": [["Cu", "2a", 0, 0, 0], ["Cu", "4e", 0, 0, 0.2486], ["Au", "8g", 0, 0.5, 0.133], ["In", "2b", 0, 0, 0.5]]}}, "notes_on_the_results": {"notes": ["Another structure of this formula, one from Alexandria in space group C2/m, is level with the crystal, and has nearly the same volume.", "No lower state came from starting with parallel spins."]}, "run_times": {"relaxation_and_ground_state": ["The learned potential PET-MAD, first guess at the structure, which DFT may not use (8 atoms): 13 s on 4 vCPUs (AMD EPYC).", "r²SCAN single point, 5 runs (8 atoms): from 8 s (64 k-points, spin-polarised) to 18 s (800 k-points) on 4 vCPUs (AMD EPYC), summing to 57 s.", "r²SCAN relaxation (8 atoms, 400 k-points, 6 steps): 22 s on 4 vCPUs (AMD EPYC).", "r²SCAN relaxation (8 atoms, 800 k-points, 6 steps): 17 s on 16 vCPUs (AMD EPYC).", "r²SCAN single point with band energies (8 atoms, 400 k-points, bands at 172 k-points): 22 s on 4 vCPUs (AMD EPYC).", "r²SCAN single point with density of states (8 atoms, 147 k-points, 1,176-point k-mesh for the density of states): 15 s on 4 vCPUs (AMD EPYC).", "r²SCAN+SOC single point with density of states (8 atoms, 147 k-points, 1,176-point k-mesh for the density of states): 22 s on 16 vCPUs (AMD EPYC).", "Together these used 19 vCPU-minutes."]}}